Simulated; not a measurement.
{"formula": "Bi2(SeO3)3", "space_group": "P2_1/c", "property": "refractive index and optical absorption", "method": {"name": "r²SCAN by independent particles, moved to HSE06's gap, without excitons, local fields, phonons or spin–orbit coupling", "program": "dft", "known_error": "In our tests on 54 crystals with direct gaps over 1.2 eV, it missed the refractive index measured below the gap by 3% on average, while Abbe numbers were about a quarter too high, and absorption near the edge was often only half the measured."}, "notes": ["If p, d or f levels of Bi form a band edge, spin–orbit coupling mixes them, which can brighten a weak or forbidden transition, though not one that parity forbids.", "The onsets share the error of HSE06's gap. In our tests on 56 compounds of Tl, Pb or Bi, HSE06 without spin–orbit coupling missed the measured gap by 0.5 eV on average, and was usually too wide.", "Coordinates of k are in the reciprocal axes of the conventional cell.", "The remaining notes are on the crystal's structure and ground state.", "With spin–orbit coupling a gap in r²SCAN is usually too narrow, so it needn't be nearer the real one than the gap without."], "caution": "Some of these results are doubtful; see the notes after them.", "values": {"refractive_index_at_long_wavelengths": 2.04, "electronic_permittivity": 4.18, "refractive_index_at_589_nm": 2.1, "refractive_index_at_589_nm_by_polarisation": {"nearly perpendicular to the ab plane": 2.08, "at 5° from a": 2.1, "along b": 2.11}, "birefringence_at_long_wavelengths": 0.027, "birefringence_at_589_nm": 0.031, "abbe_number": 27, "onset_of_direct_absorption_at_1_per_μm_eV": 4.87, "onset_above_band_gap_eV": 0.09, "onset_of_direct_absorption_at_10_per_μm_eV": 5.1, "direct_absorption_at_589_nm_per_μm": 0, "efficiency_of_an_ideal_solar_cell_0.5_μm_thick_by_direct_absorption_percent": 0.0}, "structure": {"cell": {"a": 13.543, "b": 4.736, "c": 15.402, "beta": 117.67}, "sites": [["Bi", "4e", 0.1534, 0.1376, 0.3439], ["Bi", "4e", 0.3312, 0.1331, 0.6887], ["Se", "4e", 0.0682, 0.7165, 0.1234], ["Se", "4e", 0.3293, 0.6224, 0.5184], ["Se", "4e", 0.4287, 0.5934, 0.8673], ["O", "4e", 0.0452, 0.6505, 0.7181], ["O", "4e", 0.057, 0.0506, 0.4326], ["O", "4e", 0.1567, 0.0551, 0.6828], ["O", "4e", 0.2131, 0.7039, 0.4109], ["O", "4e", 0.288, 0.6789, 0.6061], ["O", "4e", 0.2976, 0.036, 0.2931], ["O", "4e", 0.3179, 0.2376, 0.0102], ["O", "4e", 0.4127, 0.5574, 0.3395], ["O", "4e", 0.4892, 0.0338, 0.3003]], "relaxed_in": "r²SCAN", "starting_structure": "a measured one from the Crystallography Open Database"}, "ground_state": {"method": "r²SCAN", "program": "dft", "energy_above_hull_meV_per_atom": 0, "magnetic_order": "none"}, "notes_on_the_results": {"notes": ["Every transition is moved up by 0.81 eV, which makes the least direct gap 4.87 eV, as in HSE06. The band gap in HSE06 is 4.78 eV, and without phonons nothing is absorbed between the two.", "The transition across r²SCAN's least direct gap, at a point near k = (0.2, 0.34, −0.6), is weak: its Kane energy 2|p|²/m is 0.24 eV, as a mean over polarisations. That is summed over the 2 transitions within about 0.03 eV of the lowest. The first transition at that point whose mean Kane energy is 1 eV or more lies 0.58 eV higher.", "The polarisations' onsets lie close together: their spread, from where one reaches 1 per μm to where all do, is 0.03 eV.", "Up to 12 eV, the mean ε₂, smoothed, has a peak of 6.4 at 6.5 eV.", "Spin–orbit coupling, which is left out, narrows the band gap by 0.73 eV, and may move the onsets by as much.", "The remaining notes are on the crystal's structure and ground state.", "The ground state's band edges weren't searched for again with spin–orbit coupling, so its gap with that may be too wide.", "Without spin–orbit coupling, a wide gap in r²SCAN of an oxide of Bi is typically within about 10% of the measured edge of absorption."]}, "run_times": {"this_property": ["HSE06 single point with band energies (56 atoms, 8 k-points, bands at 5 k-points): 4.9 min on 32 vCPUs (AMD EPYC).", "r²SCAN single point with independent-particle optics, 2 runs (56 atoms, 18 k-points): 42 s (1 k-point for the optics, 100 empty bands) and 16 min (180 empty bands) on 16 vCPUs (AMD EPYC).", "Together these used 7.1 vCPU-hours."]}}